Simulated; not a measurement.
{"formula": "C12H20CuN12Na2O18", "space_group": "P-1", "property": "one free layer's structure and bands, and the energy to peel it off the crystal", "method": {"name": "r²SCAN+rVV10, with HSE06 for the gap that is marked so", "program": "dft", "known_error": "Layers with moments or a Hubbard U are all but untested against measurement, and in our tests of r²SCAN+rVV10 on others its exfoliation energies lay within the wide scatter of measurements for three crystals and 35% under the one measurement for a fourth, the gaps of 11 monolayers were on average a fifth narrower than tunnelling spectra give on a substrate (which itself narrows them), and the ionisation energies of three dichalcogenides were within 0.15 eV of the usual values on a substrate, so that with the narrow gaps their affinities came out 0.4 to 0.6 eV too large, while wide-gap BN's ionisation energy was 1.5 eV too small. Those tests were all without HSE06."}, "notes": ["Energies are for each Å² that the layer has in the crystal.", "The layers touch through hydrogen atoms and may be held by hydrogen bonds, which hold none of the crystals in our tests.", "Here k is in the reciprocal vectors of the layer's cell.", "The layer's values leave out spin–orbit coupling.", "The free layer keeps the order of spins that it has within the crystal, and no other was tried.", "The shortest contact between the crystal's layers is O–H.", "The layer was relaxed with about 14 Å of vacuum between its images, keeping its symmetry, and wasn't tested for distortions or unstable vibrations.", "The space group and the ground state are the bulk crystal's, as are the sizes of the errors in the later notes, though their warnings about the method hold for the layer too.", "The remaining notes are on the crystal's structure and ground state.", "r²SCAN binds monovalent Cu in oxides too weakly against divalent Cu and the metal, by about 0.1 eV for each Cu atom in our test against measurement. So it makes Cu₂O unstable against CuO and Cu, though the real one is stable.", "Without a U, the gap in r²SCAN+rVV10 of a compound with moments on an open d shell can be several times too narrow.", "r²SCAN+rVV10 can choose the wrong magnetic order, or give one to a crystal that really has none."], "caution": "Some of these results are doubtful; see the notes after them.", "structure": {"free_layer": {"layer_group_in_its_standard_setting": "p-1", "cell": {"a": 6.098, "b": 17.412, "gamma": 83.34}, "columns": ["element", "x", "y", "height_Å", "moment_within_its_sphere_μB"], "atoms": [["Na", 0.4152, 0.3947, -2.754, 0.0], ["Na", 0.5848, 0.6052, 2.754, 0.0], ["Cu", 0.0, 0.0, 0.0, 0.69], ["C", 0.236, 0.2239, -1.916, 0.0], ["C", 0.9657, 0.1311, -1.752, 0.0], ["C", 0.1189, 0.732, -1.028, 0.0], ["C", 0.9706, 0.6073, -0.947, 0.0], ["C", 0.824, 0.3426, -0.892, 0.0], ["C", 0.2836, 0.1165, -0.351, 0.0], ["C", 0.7164, 0.8835, 0.351, 0.0], ["C", 0.176, 0.6574, 0.892, 0.0], ["C", 0.0294, 0.3927, 0.947, 0.0], ["C", 0.8811, 0.268, 1.028, 0.0], ["C", 0.0343, 0.8689, 1.752, 0.0], ["C", 0.764, 0.7761, 1.916, 0.0], ["O", 0.0643, 0.4426, -3.354, 0.0], ["O", 0.2885, 0.2852, -2.355, 0.0], ["O", 0.7854, 0.1145, -2.091, 0.0], ["O", 0.7653, 0.3553, -2.072, 0.0], ["O", 0.1332, 0.7883, -1.738, 0.0], ["O", 0.4526, 0.507, -1.509, 0.0], ["O", 0.8722, 0.5556, -1.454, 0.0], ["O", 0.1925, 0.9389, -1.292, 0.04], ["O", 0.6075, 0.9182, -0.541, 0.0], ["O", 0.3925, 0.0818, 0.541, 0.0], ["O", 0.8075, 0.0611, 1.292, 0.04], ["O", 0.1278, 0.4444, 1.454, 0.0], ["O", 0.5474, 0.493, 1.509, 0.0], ["O", 0.8668, 0.2117, 1.738, 0.0], ["O", 0.2347, 0.6447, 2.072, 0.0], ["O", 0.2146, 0.8855, 2.091, 0.0], ["O", 0.7115, 0.7148, 2.355, 0.0], ["O", 0.9357, 0.5574, 3.354, 0.0], ["N", 0.056, 0.1925, -2.373, 0.0], ["N", 0.9933, 0.6749, -1.553, 0.0], ["N", 0.3494, 0.1833, -0.919, 0.0], ["N", 0.0917, 0.0936, -0.78, 0.04], ["N", 0.9317, 0.4009, -0.273, 0.0], ["N", 0.79, 0.2799, -0.196, 0.0], ["N", 0.21, 0.7201, 0.196, 0.0], ["N", 0.0683, 0.5991, 0.273, 0.0], ["N", 0.9083, 0.9064, 0.78, 0.04], ["N", 0.6506, 0.8167, 0.919, 0.0], ["N", 0.0067, 0.3251, 1.553, 0.0], ["N", 0.9439, 0.8075, 2.373, 0.0], ["H", 0.9629, 0.4072, -3.035, 0.0], ["H", 0.0009, 0.4925, -3.029, 0.0], ["H", 0.9534, 0.226, -2.983, 0.0], ["H", 0.9241, 0.6856, -2.461, 0.0], ["H", 0.589, 0.5309, -1.54, 0.0], ["H", 0.1602, 0.8854, -1.388, 0.0], ["H", 0.3486, 0.9338, -0.995, 0.0], ["H", 0.943, 0.4508, -0.792, 0.0], ["H", 0.3735, 0.5308, -0.754, 0.0], ["H", 0.4997, 0.1993, -0.674, 0.0], ["H", 0.5003, 0.8007, 0.674, 0.0], ["H", 0.6265, 0.4692, 0.754, 0.0], ["H", 0.057, 0.5492, 0.792, 0.0], ["H", 0.6514, 0.0662, 0.995, 0.0], ["H", 0.8398, 0.1146, 1.388, 0.0], ["H", 0.411, 0.4691, 1.54, 0.0], ["H", 0.0759, 0.3144, 2.461, 0.0], ["H", 0.0466, 0.774, 2.983, 0.0], ["H", 0.9991, 0.5075, 3.029, 0.0], ["H", 0.0371, 0.5928, 3.035, 0.0]], "relaxed_in": "r²SCAN+rVV10"}, "bulk_crystal": {"cell": {"a": 6.538, "b": 10.339, "c": 10.349, "alpha": 61.78, "beta": 82.72, "gamma": 72.6}, "sites": [["Na", "2i", 0.2397, 0.4728, 0.5968], ["Cu", "1a", 0, 0, 0], ["C", "2i", 0.0526, 0.6703, 0.8022], ["C", "2i", 0.1034, 0.0859, 0.1984], ["C", "2i", 0.1012, 0.7091, 0.008], ["C", "2i", 0.3233, 0.9347, 0.6084], ["C", "2i", 0.4711, 0.2685, 0.1898], ["C", "2i", 0.4835, 0.6945, 0.6031], ["O", "2i", 0.004, 0.328, 0.6053], ["O", "2i", 0.0861, 0.5884, 0.7425], ["O", "2i", 0.1823, 0.6575, 0.1307], ["O", "2i", 0.2106, 0.9508, 0.2628], ["O", "2i", 0.2091, 0.0687, 0.5432], ["O", "2i", 0.2801, 0.0076, 0.9141], ["O", "2i", 0.3952, 0.3273, 0.0634], ["O", "2i", 0.4257, 0.2563, 0.8192], ["O", "2i", 0.4876, 0.3873, 0.4569], ["N", "2i", 0.0163, 0.1445, 0.064], ["N", "2i", 0.0647, 0.18, 0.2635], ["N", "2i", 0.1313, 0.6189, 0.9396], ["N", "2i", 0.3601, 0.8418, 0.5417], ["N", "2i", 0.4093, 0.8773, 0.7425], ["N", "2i", 0.4313, 0.3565, 0.2621], ["H", "2i", 0.0629, 0.6958, 0.2998], ["H", "2i", 0.0643, 0.2313, 0.6024], ["H", "2i", 0.1225, 0.1363, 0.3695], ["H", "2i", 0.2292, 0.5076, 0.9895], ["H", "2i", 0.3242, 0.1017, 0.8827], ["H", "2i", 0.2975, 0.8846, 0.4375], ["H", "2i", 0.3328, 0.9653, 0.8414], ["H", "2i", 0.3385, 0.4687, 0.2117], ["H", "2i", 0.4394, 0.2715, 0.9036], ["H", "2i", 0.4303, 0.7952, 0.1968]], "relaxed_in": "r²SCAN+rVV10", "starting_structure": "a measured one from the Crystallography Open Database"}}, "values": {"exfoliation_energy_meV_per_Å2": null, "layer_band_gap_eV": null, "layer_spacing_in_the_crystal_Å": 5.23, "shortest_contact_between_layers_Å": 1.7}, "ground_state": {"method": "r²SCAN+rVV10", "program": "dft", "energy_above_hull_meV_per_atom": 18, "magnetic_order": "ferromagnetic", "kind_of_order_is_decided_in_this_method": false}, "notes_on_the_results": {"notes": ["As the free layer relaxes it breaks or forms bonds (Na–O goes from 5.65 to 2.27 Å), so it's no longer the crystal's layer. The state of the free layer is in doubt, since its cell was still changing at our limit on its steps. So the relaxed layer's figures are unreliable, and none is given as a value. Its structure is given as its runs left it.", "The layer changes its shape when it's freed, with atoms moving by up to 3.1 Å.", "In the search for a better stacking of the layers, at least one stacking formed or broke a bond as its atoms relaxed, and is counted as it was before that.", "The edges of the layer's gap belong to opposite spins.", "Where the edges lie is less sure than the gap, since other valleys may come close.", "In HSE06, by the DFT code, at the same positions and without spin–orbit coupling, the layer's gap is 4.59 eV. The crystal's gap in HSE06 is 4.53 eV.", "The remaining notes are on the crystal's structure and ground state.", "The magnetic order is undecided, since the lowest states are too close to rank with confidence."]}, "run_times": {"this_property": ["r²SCAN+rVV10 single point, 9 runs (65 atoms, spin-polarised): from 36 s to 65 s (both of those: 48 k-points) on 16 vCPUs (AMD EPYC), summing to 6.8 min.", "r²SCAN+rVV10 relaxation in a fixed cell, 13 runs (65 atoms, spin-polarised): from 2.0 min (8 k-points, cell with vacuum, 11 steps) to 7.5 min (8 k-points, cell with vacuum, 38 steps) on 16 vCPUs (AMD EPYC), summing to 51 min.", "r²SCAN+rVV10 single point with band energies, 2 runs (65 atoms, 8 k-points, spin-polarised, cell with vacuum): 1.8 min (bands at 26 k-points) and 2.5 min (bands at 37 k-points) on 16 vCPUs (AMD EPYC).", "HSE06 single point with band energies, 2 runs (65 atoms, spin-polarised): 59 s (12 k-points, bands at 1 k-point) and 67 s (3 k-points, bands at 2 k-points, cell with vacuum) on 32 vCPUs (AMD EPYC).", "Together these used 18 vCPU-hours."]}}